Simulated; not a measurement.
{"formula": "Ca(AsF6)2", "space_group": "I-42d", "property": "Pockels effect", "method": {"name": "r²SCAN perturbation theory for χ⁽²⁾, the Raman tensors, the Born charges and the vibrations at Γ, in a clamped cell at 0 K and at low optical frequency", "program": "The DFT code, with our own scripts for combining those by Veithen, Gonze and Ghosez's formula", "known_error": "In our tests on ten bulk crystals with gaps over 1.5 eV in r²SCAN, a main entry was typically 16% from the measured one and 0.6 to 1.3 times it, but three or four times off against films of AlN and GaN, and other entries were rougher."}, "notes": ["r is in Voigt's notation, with x, y and z along a, b and c. Symmetry gives the entries that aren't listed, and all change sign in the inverted crystal.", "Each largest value is over all polarisations of the light and directions of the field. The field's sense, which isn't given, is the one that makes r positive, and its parts' signs follow that.", "A field E changes the refractive index n by −n³rE/2.", "The remaining notes are on the crystal's structure and ground state.", "The gap of a halide in r²SCAN is typically 25 to 35% too narrow, by our tests."], "caution": "Some of these results are doubtful; see the notes after them.", "values": {"largest_r_pm_per_V": 0.41, "largest_n3r_pm_per_V": 1.02, "largest_n3r_over_the_permittivity_along_the_field_pm_per_V": 0.27, "of_the_largest_r": {"light_polarised": "at θ = 45° from z and φ = 45° from x", "field": "at θ = 83° from z and φ = −135° from x", "electrons_part_pm_per_V": -0.01, "ions_part_pm_per_V": 0.43, "clamped_permittivity_along_the_field": 3.8, "vibrations_that_give_most": [{"frequency_cm-1": 29, "part_pm_per_V": 0.21, "kinetic_energy": "65% on F and 34% on As"}, {"frequency_cm-1": 58, "part_pm_per_V": 0.19, "kinetic_energy": "55% on F, 33% on As and 12% on Ca"}, {"frequency_cm-1": 190, "part_pm_per_V": 0.12, "kinetic_energy": "54% on Ca and 45% on F"}]}, "r_pm_per_V": {"r41": 0.41, "r63": -0.11}, "electrons_parts_pm_per_V": {"r41": -0.01, "r63": -0.01}, "ions_parts_pm_per_V": {"r41": 0.42, "r63": -0.09}, "refractive_indices_for_light_polarised": {"across c": 1.343, "along c": 1.362}}, "structure": {"cell": {"a": 7.779, "c": 15.618}, "sites": [["Ca", "4a", 0, 0, 0], ["As", "8c", 0, 0, 0.2197], ["F", "16e", 0.0413, 0.1459, 0.8643], ["F", "16e", 0.0454, 0.1538, 0.7069], ["F", "16e", 0.063, 0.2186, 0.2165]], "relaxed_in": "r²SCAN", "starting_structure": "a guess, made by putting other elements into another crystal's structure, and relaxing or resizing it with learned potentials"}, "ground_state": {"method": "r²SCAN", "program": "dft", "energy_above_hull_meV_per_atom": 0, "magnetic_order": "none"}, "notes_on_the_results": {"notes": ["The electrons' response keeps r²SCAN's own gap, which is about 6.6 eV on its k-mesh, though a mesh can miss the band edges. The cell is clamped, as above its acoustic resonances, so the part that a piezoelectric strain adds is left out.", "With the force constants stiffer by an assumed error of 0.06 eV/Å², the largest r would be about 0.28 pm/V. With them as much softer, it could change far more.", "The product n³r is largest for about the same light and field as r.", "The ratio of n³r to the clamped permittivity along the field is largest for about the same light and field as r.", "The remaining notes are on the crystal's structure and ground state.", "Learned potentials relaxed some other structures of this formula and put them higher, and DFT didn't calculate them, so one may still be lower."]}, "run_times": {"this_property": ["r²SCAN DFPT Raman tensors and χ⁽²⁾ with their ground state (30 atoms, 2×2×2 k-mesh, 3×3×3 k-mesh for the density and further k-points of its own for the field's response): 65 s on 16 vCPUs (Intel Xeon).", "r²SCAN DFPT Γ-point phonons, permittivity and Born charges with their ground state (30 atoms, 16 k-points, further k-points of its own for the field's response): 78 s on 16 vCPUs (Intel Xeon).", "Together these used 38 vCPU-minutes."]}}